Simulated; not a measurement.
{"formula": "Cs2ZnSiS4", "space_group": "Fddd", "property": "relaxed structure and formation energy", "method": {"name": "r²SCAN+rVV10", "program": "dft"}, "notes": ["A learned potential took the relaxation's first steps, and DFT finished it. No distortion of lower symmetry was looked for, except any that an order of spins or orbitals brings, so the crystal may be unstable against one.", "The hull is built from a list of measured and predicted phases of these elements, in the same method. Most of those were relaxed by a learned potential and then loosely by DFT, which in a few left the potential's cell as it was.", "The formation energy is relative to bcc Cs, hcp Zn, diamond Si and orthorhombic S₈.", "The gap in r²SCAN+rVV10 is typically 20 to 30% too narrow, by our tests."], "values": {"formation_energy_eV_per_atom": -1.253, "energy_above_hull_meV_per_atom": 10, "cohesive_energy_eV_per_atom": 3.8, "band_gap_eV": 3.7, "gap_is_direct": false, "least_direct_gap_eV": 3.79, "density_g_per_cm3": 3.44, "volume_Å3_per_atom": 29.4, "magnetic_order": "none", "dimensions_of_bonding": 3, "is_polar": false, "nearest_neighbours_Å": {"Si–S": 2.14, "Zn–S": 2.33, "Cs–S": 3.53}, "neighbours": {"Cs": "8 S at 3.53 to 3.77 Å", "Zn": "4 S at 2.33 Å [ZnS₄ tetrahedron, angles 94 to 118°]", "Si": "4 S at 2.14 Å [SiS₄ tetrahedron, angles 105 to 112°]", "S": "1 Si at 2.14 Å, 1 Zn at 2.33 Å (Si–S–Zn 81°) and 4 Cs at 3.53 to 3.77 Å"}, "shortest_distances_of_other_pairs_Å": {"Zn–Si": 2.89}, "lowest_mixture_of_other_formulas": [{"formula": "Cs2SiS3", "space_group": "C2/m", "share_of_atoms": 0.75, "formation_energy_eV_per_atom": -1.355, "structure_is_from": "the Materials Project"}, {"formula": "ZnS", "space_group": "F-43m", "share_of_atoms": 0.25, "formation_energy_eV_per_atom": -0.973, "structure_is_from": "the Materials Project"}], "energy_above_that_mixture_meV_per_atom": 7}, "structure": {"origin_choice": 2, "cell": {"a": 5.788, "b": 13.348, "c": 24.354}, "sites": [["Cs", "16g", 0.125, 0.125, 0.3012], ["Zn", "8a", 0.125, 0.125, 0.125], ["Si", "8b", 0.125, 0.125, 0.625], ["S", "32h", 0.0994, 0.285, 0.8257]], "relaxed_in": "r²SCAN+rVV10", "before_relaxation": {"source": "a calculated one from the Alexandria database", "space_group": "Fddd", "origin_choice": 2, "cell": {"a": 5.855, "b": 14.019, "c": 24.978}, "sites": [["Cs", "16g", 0.125, 0.125, 0.3022], ["Zn", "8a", 0.125, 0.125, 0.125], ["Si", "8b", 0.125, 0.125, 0.625], ["S", "32h", 0.0977, 0.2877, 0.827]]}}, "notes_on_the_results": {"notes": ["Through its 4 S, Zn shares edges with 2 Si. Through its 4 S, Si shares edges with 2 Zn. That count leaves out Cs.", "The crystal lies 10 meV per atom above another structure of this formula, one from our own calculations in space group C2. That structure has a formation energy of −1.263 eV per atom and 29.5 Å³ per atom, and is listed with 8 atoms in its primitive cell. On its own mesh of k-points, that structure's gap is 4.0 eV in r²SCAN+rVV10.", "No moments survive from a start with parallel spins.", "The band gap is indirect, from a point near k = (0.54, 0, 0.04) to Γ. The least direct gap lies at Γ. Here k is in the reciprocal axes of the conventional cell."], "on_the_method": {"known_error": "On compounds with a large volume per atom in our tests, it missed measured formation enthalpies by 0.06 eV per atom and volumes by 1.7% on average. Its competing phases and elements may have used any of our builds. Put on one zero, their energies agreed within 0.13 meV per atom in nine of ten, but about one magnetic run in fifty ended in another state."}}, "run_times": {"relaxation_and_ground_state": ["The learned potential PET-MAD, first guess at the structure, which DFT may not use (16 atoms): 12 s on 4 vCPUs (Intel Xeon).", "r²SCAN+rVV10 single point, 2 runs (16 atoms): 11 s (80 k-points) and 14 s (20 k-points, spin-polarised) on 4 vCPUs (AMD EPYC).", "r²SCAN+rVV10 relaxation (16 atoms, 20 k-points, 6 steps): 9 s on 16 vCPUs (Intel Xeon).", "r²SCAN+rVV10 single point with band energies, 3 runs (16 atoms, 20 k-points): from 6 s (bands at 27 k-points) to 12 s (bands at 64 k-points) on 16 vCPUs, summing to 28 s.", "Together these used 12 vCPU-minutes."]}}